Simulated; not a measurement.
{"formula": "ZnZr(SO4)3", "space_group": "R3c", "property": "electric field gradients and quadrupole couplings", "method": {"name": "r²SCAN", "program": "dft", "known_error": "In our tests on 74 crystals, 83 quadrupole couplings of various elements lay typically 10% from the measured ones, and within 25% four times in five, though small ones can be far off."}, "notes": ["The gradients are for atoms at rest. Vzz is the tensor's principal value of largest size. A coupling is the size of eQVzz/h, for the isotope's tabulated quadrupole moment Q (Stone, IAEA, INDC(NDS)-0833, 2021). A site's number counts its element's sites in the structure's order.", "The remaining notes are on the crystal's structure and ground state.", "The gap in r²SCAN is typically 20 to 30% too narrow, by our tests."], "values": {"sites": {"Zn": {"Vzz_1e21_V_per_m2": 0.32, "asymmetry": 0.0, "Vzz_axis": "along c", "isotope": "67Zn", "quadrupole_coupling_size_MHz": 0.938, "highest_NQR_line_MHz": 0.282}, "Zr": {"Vzz_1e21_V_per_m2": 1.48, "asymmetry": 0.0, "isotope": "91Zr", "quadrupole_coupling_size_MHz": 6.31, "highest_NQR_line_MHz": 1.89}, "S": {"Vzz_1e21_V_per_m2": -3.75, "asymmetry": 0.35, "isotope": "33S", "quadrupole_coupling_size_MHz": 6.29, "highest_NQR_line_MHz": 3.21}, "O1": {"Vzz_1e21_V_per_m2": 14.2, "asymmetry": 0.07, "isotope": "17O", "quadrupole_coupling_size_MHz": 8.78, "highest_NQR_line_MHz": 2.63}, "O2": {"Vzz_1e21_V_per_m2": 14.3, "asymmetry": 0.07, "isotope": "17O", "quadrupole_coupling_size_MHz": 8.85, "highest_NQR_line_MHz": 2.65}, "O3": {"Vzz_1e21_V_per_m2": 14.3, "asymmetry": 0.05, "isotope": "17O", "quadrupole_coupling_size_MHz": 8.86, "highest_NQR_line_MHz": 2.66}, "O4": {"Vzz_1e21_V_per_m2": 14.2, "asymmetry": 0.1, "isotope": "17O", "quadrupole_coupling_size_MHz": 8.79, "highest_NQR_line_MHz": 2.63}}}, "structure": {"cell": {"a": 8.74, "c": 22.583}, "sites": [["Zn", "6a", 0, 0, 0.0005], ["Zr", "6a", 0, 0, 0.2105], ["S", "18b", 0.0121, 0.2945, 0.1021], ["O", "18b", 0.0285, 0.2083, 0.7615], ["O", "18b", 0.0384, 0.2132, 0.0501], ["O", "18b", 0.1534, 0.4644, 0.8222], ["O", "18b", 0.1598, 0.4693, 0.112]], "relaxed_in": "r²SCAN", "starting_structure": "a calculated one from the Materials Project"}, "ground_state": {"method": "r²SCAN", "program": "dft", "energy_above_hull_meV_per_atom": 0, "magnetic_order": "none"}, "run_times": {"this_property": ["r²SCAN single point with electric field gradients (34 atoms, 108 k-points): 13 s on 16 vCPUs (AMD EPYC)."]}}